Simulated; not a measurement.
{"material": "amorphous Ge₄₇Sb₉Se₂₉Te₁₅", "nominal_atomic_percent": {"Ge": 47.0, "Sb": 9.0, "Se": 29.0, "Te": 15.0}, "how_its_cells_were_made": "A learned potential (a NEP) cooled 6 melts of about 100 atoms (starting temperature 1200 K) at 0.7 K/ps, under 0.3 GPa, and another, PET-MAD, annealed them. VASP, in r²SCAN+rVV10 without spin, then relaxed each glass's atoms and volume at 0 K. The melts were cooled under a load, which was chosen to bring six trial glasses near their measured densities. So fast a quench leaves more disorder than a real glass has, and the composition may really crystallise or unmix.", "cell": "Number 6 of 6. One cell's values scatter about the glass's.", "atoms_in_the_cell": {"Ge": 47, "Sb": 10, "Se": 29, "Te": 15}, "structure": {"method": "A learned potential's quench, last relaxed in r²SCAN+rVV10 by our DFT code.", "cubic_cell_side_angstrom": 14.129, "positions_angstrom": {"Ge": [[2.36, 0.18, 3.42], [1.74, 7.24, 2.4], [12.16, 10.37, 5.52], [5.04, 7.64, 6.76], [0.26, 0.76, 9.97], [14.0, 12.69, 6.9], [0.11, 9.9, 8.79], [3.84, 8.88, 13.27], [4.06, 13.04, 13.37], [0.43, 4.36, 0.16], [6.4, 6.44, 8.53], [10.18, 4.11, 6.74], [14.13, 2.1, 6.55], [6.9, 9.77, 1.68], [10.12, 8.93, 8.45], [0.29, 8.26, 6.7], [6.03, 3.9, 8.55], [9.29, 10.7, 12.49], [13.79, 6.25, 1.53], [10.13, 13.64, 5.2], [4.99, 13.46, 7.24], [3.44, 7.0, 0.68], [8.73, 7.32, 5.05], [1.4, 5.99, 10.82], [12.85, 9.6, 1.84], [7.26, 12.36, 7.3], [7.54, 1.66, 8.37], [14.08, 13.16, 0.52], [3.35, 2.03, 10.27], [7.58, 6.05, 0.68], [11.6, 7.01, 9.33], [6.16, 7.41, 4.59], [6.7, 2.29, 1.85], [2.63, 5.74, 4.15], [8.56, 4.41, 10.32], [9.71, 6.99, 12.64], [4.73, 9.89, 7.65], [1.02, 9.53, 2.76], [1.67, 11.6, 1.62], [9.4, 8.82, 10.88], [5.29, 5.57, 1.47], [12.98, 5.32, 3.64], [8.57, 3.61, 0.53], [3.82, 13.87, 9.42], [5.19, 1.42, 5.91], [13.96, 0.89, 12.44], [10.99, 3.94, 3.24]], "Sb": [[6.81, 1.11, 11.68], [11.94, 11.36, 12.0], [5.19, 4.98, 4.04], [8.68, 13.04, 11.08], [7.27, 12.26, 3.0], [6.82, 8.18, 10.66], [12.24, 6.94, 5.64], [0.92, 3.71, 4.22], [3.76, 7.46, 10.94], [1.47, 2.4, 1.68]], "Se": [[3.72, 12.45, 2.42], [5.1, 8.99, 3.1], [4.44, 1.53, 3.71], [8.9, 2.77, 12.3], [12.46, 12.68, 4.75], [9.74, 2.7, 8.78], [12.55, 7.82, 0.26], [4.78, 3.88, 10.66], [11.26, 9.17, 3.54], [4.16, 3.22, 7.05], [9.11, 13.39, 8.43], [6.79, 10.48, 8.7], [10.95, 3.41, 0.94], [7.55, 1.67, 5.9], [12.08, 11.7, 0.99], [1.62, 12.92, 9.57], [1.38, 2.77, 9.18], [1.58, 0.22, 5.99], [5.01, 3.44, 0.42], [10.76, 5.41, 10.98], [5.89, 10.15, 13.62], [8.6, 6.48, 7.46], [3.99, 11.58, 6.14], [2.33, 5.46, 13.18], [8.63, 8.11, 1.44], [13.42, 1.0, 1.93], [0.69, 10.09, 5.09], [7.16, 6.12, 12.35], [5.12, 12.73, 11.06]], "Te": [[11.74, 11.07, 9.06], [2.63, 1.29, 12.75], [11.05, 14.06, 12.17], [6.66, 0.1, 0.21], [12.49, 0.47, 8.18], [2.48, 6.6, 6.67], [8.62, 4.84, 3.87], [9.48, 13.88, 2.58], [11.51, 2.06, 5.05], [3.02, 9.77, 9.59], [1.89, 10.64, 13.24], [13.66, 8.02, 10.8], [12.7, 5.02, 7.78], [8.42, 11.02, 5.31], [13.33, 3.5, 12.24]]}}, "density": {"method": "The volume that VASP's r²SCAN+rVV10 gave after the learned potential's quench.", "known_error": "It was about 4% under the measured density in 32 chalcogenide glasses and films.", "g_per_cm3": 5.2}, "thermal_conductivity": {"method": "Calculated by the harmonic theory of Allen and Feldman, in r²SCAN+rVV10 without spin, by our plane-wave PAW DFT code. That relaxed the cell's atoms again at its volume, to 0.003 eV/Å, and found its force constants by perturbation theory, at 300 eV and Γ. They were interpolated to 4×4×4 wavevectors, with the long-ranged forces of the Born charges. A mode's diffusivity sums its couplings to the others by the heat flux, and we gave that sum's delta function a Gaussian's standard deviation of 0.38 meV, which is four spacings of the lower half of the modes. The modes have Bose–Einstein statistics, and the structure is frozen at every temperature. Anharmonicity, the long free paths of sound waves, any electrons' heat and a film's interfaces are left out.", "known_error": "It usually reads low, and it failed its check on changes. For about 35 chalcogenide glasses and films at room temperature, it gave a median of about 0.75 of the measured value, and 0.6 to 1.15 for eight in ten. Most bulk selenides read about 0.7, as did Ge₂Sb₂Te₅, the best-measured film, while one laboratory's films and two Te-rich glasses mostly read high. It followed the changes among bulk Ge–Ga–Se glasses, but among like tellurides it did worse than assuming none. Other temperatures are unchecked, and many such glasses soften or crystallise below 600 K.", "at_300_k_w_per_m_k": 0.189, "along_x_y_and_z_at_300_k_w_per_m_k": [0.178, 0.201, 0.188], "by_temperature_w_per_m_k": {"100 K": 0.172, "150 K": 0.182, "200 K": 0.186, "250 K": 0.188, "300 K": 0.189, "400 K": 0.19, "500 K": 0.191, "600 K": 0.191}}, "dielectric_response": {"method": "Perturbation theory in r²SCAN+rVV10 by our DFT code, on one shifted k-point, with the ions' part from the harmonic modes at Γ. One soft mode can dominate that part in a cell.", "known_error": "These weren't checked against measurements, and defect levels in a quenched cell's gap can inflate them. In 99 chalcogenide cells the electronic constant was a median 6% above that of a method in VASP, and the static one 9%. In this cell, the program warned that the k-points may be too few for this response.", "electronic_dielectric_constant": 17.2, "static_dielectric_constant": 28.2, "mean_born_charges_e": {"Ge": 1.7, "Sb": 1.28, "Se": -2.17, "Te": -1.98}}, "run_times": ["r²SCAN+rVV10 relaxation, perturbation theory with a field and Allen–Feldman sums in our DFT code (101 atoms): 1,015 s on 16 vCPUs (AMD EPYC)."]}